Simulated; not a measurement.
{"formula": "Sm2OS2", "space_group": "P2_1/c", "property": "large polarons", "method": {"name": "r²SCAN, by Fröhlich's model and Feynman's solution of it, from the band masses, the Born charges and the vibrations at Γ", "program": "our DFT code", "known_error": "In our tests on six simple semiconductors and halides, the electrons' coupling lay within 20% of the value that follows from measurements in five (listed by Devreese, arXiv:cond-mat/0004497) and was half of it in CuCl (whose measured phonon we took from memory), and holes, edges of d or f bands and compounds of Pb, Bi or Po weren't tested; none of those tests used our PAW files with 4f in the core."}, "notes": ["With 4f held in the core, the band edges are those of the other electrons, and the real crystal may have a 4f level between them.", "Masses are in electron masses, at the polar phonons' energy from each band edge, and α is the Fröhlich coupling. The model leaves out short-range forces, which can trap a carrier whatever its α.", "Here k is in the reciprocal vectors of the cell that is given.", "The remaining notes are on the crystal's structure and ground state.", "Sm is calculated as trivalent, with its 4f electrons held in the core, so their moment and levels are left out. Its PAW file is pslibrary's, regenerated with an added f projector that was set by agreement with VASP.", "Sm's empty 4f level may really lie below the conduction band, and narrow the gap.", "The gap in r²SCAN is usually too narrow, unless a real 4f level lies inside it."], "caution": "The crystal's structure or ground state is in some doubt; see the notes after the results.", "values": {"electron_frohlich_coupling": 2.85, "electron_polaron_binding_meV": 130, "electron_polaron_mass_m_e": 4.2, "hole_frohlich_coupling": 2.08, "hole_polaron_binding_meV": 93, "hole_polaron_mass_m_e": 1.7, "mean_longitudinal_polar_phonon_meV": 44}, "structure": {"cell": {"a": 8.442, "b": 7.071, "c": 6.998, "beta": 99.01}, "sites": [["Sm", "4e", 0.079, 0.1389, 0.3173], ["Sm", "4e", 0.362, 0.5549, 0.249], ["O", "4e", 0.117, 0.0875, 0.6493], ["S", "4e", 0.1777, 0.6401, 0.5681], ["S", "4e", 0.4224, 0.2237, 0.4706]], "relaxed_in": "r²SCAN", "starting_structure": "a calculated one from the Materials Project"}, "ground_state": {"method": "r²SCAN", "program": "our DFT code", "energy_above_hull_meV_per_atom": 4, "magnetic_order_without_4f_moments": "none"}, "notes_on_the_results": {"notes": ["ε∞ is 5.86 and ε₀ is 16.6, and 1/ε∞ − 1/ε₀, as a mean over directions, is 0.110. The longitudinal polar modes that screen most lie between 32 and 59 meV.", "Electrons, at a point near k = (0.46, 0.37, −0.02): the conductivity mass is 2.1, and α uses ⟨√m⟩² = 2.1. Summed over the polar modes, α is 2.85, and with a mean phonon of 44 meV the length √(ħ/2mω) is 6.5 Å. The polaron is bound by 130 meV, and its mass is 4.2. With the band's anisotropy, the coupling adds to the polaron's mass, to first order, as α = 3.37 would in a round band. By direction and band, the masses run from about 1.1 to 8.9 or more, so one mass stands for them only roughly. The band is no ellipsoid, and by a rough estimate its warping could change the polaron's mass by a tenth to a fifth.", "Holes, at Γ: the conductivity mass is 0.98, and α uses ⟨√m⟩² = 1.1. Summed over the polar modes, α is 2.08, and with a mean phonon of 44 meV the length √(ħ/2mω) is 8.9 Å. The polaron is bound by 93.4 meV, and its mass is 1.7. With the band's anisotropy, the coupling adds to the polaron's mass, to first order, as α = 2.73 would in a round band. By direction and band, the masses run from about 0.34 to 2.4 or more, so one mass stands for them only roughly.", "Each band within 0.12 eV of an edge is calculated out to 0.4 Å⁻¹ from it, and interpolated smoothly between the calculated directions. The conductivity mass is from the carriers' mean squared speed in those bands, by Boltzmann's weights. Their kT is set to two fifths of the phonons' energy, so that a parabolic band's current would be carried at that energy.", "For the coupling and the range of masses, a band is taken as a parabola in each direction, which understates α and the polaron's mass where it flattens further out. Where it doesn't reach the phonons' energy, the parabola is fitted where it comes nearest to that, and is rough. In the coupling, a split-off band counts by its Boltzmann factor at 300 K, or is left out if it's over 0.04 eV away and flat in some direction. A polaron's mass is the conductivity mass times the factor that Feynman's whole solution gives for the ellipsoid that best fits its band.", "The remaining notes are on the crystal's structure and ground state.", "Learned potentials relaxed some other structures of this formula and put them higher, and DFT didn't calculate them, so one may still be lower."]}, "run_times": {"this_property": ["Our DFT code, r²SCAN DFPT Γ-point phonons, permittivity and Born charges with their ground state (20 atoms, 40 k-points, 192-point k-mesh for the field's response in a reduced basis): 7.2 min on 16 vCPUs (AMD EPYC).", "Our DFT code, r²SCAN single point with band energies, 2 runs (20 atoms, 24 k-points): 10 s (bands at 105 k-points) and 19 s (bands at 393 k-points) on 16 vCPUs (AMD EPYC).", "Our DFT code, r²SCAN single point with band energies (20 atoms, 24 k-points, bands at 1 k-point): 18 s on 4 vCPUs (Intel Xeon).", "Our DFT code, r²SCAN single point with band energies (20 atoms, 24 k-points, bands at 169 k-points): 32 s on 16 vCPUs (Intel Xeon).", "Together these used 2.2 vCPU-hours."]}}